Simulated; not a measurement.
{"step": "CH3C(CH)(CH3)NH2* → CH3C(C)(CH3)NH2* + H*", "face": "W(110)", "about": "Part of a network of reactions for the thermal atomic layer deposition of W on itself. The slab was cut from the crystal at rev-vdW-DF2's lattice (a = 3.172 Å), and is 6.7 Å thick, with its lowest 50% of atoms held. In rev-vdW-DF2's tests of this slab with Cl, CO and an adatom, a finer k-mesh than the energies' moved an energy of adsorption by up to 0.04 eV (2.1%), a wider cell (where the site was the same) by 0.010 eV (0.5%), and more held layers by 0.02 eV (0.8%), where the percentages are of those energies' mean size.", "method": "Plane-wave PAW DFT in our DFT code. rev-vdW-DF2 made the structures and vibrations, from starts that learned potentials proposed, and r²SCAN+rVV10, optB88-vdW and RPBE are single points on those structures. optB88-vdW is close kin to rev-vdW-DF2, so their agreement shows little, and RPBE has no dispersion, so it binds large fragments too weakly. A star marks what is adsorbed. Each fragment is alone in its cell on a clean face, where a film that grows is crowded and rough. Energies are electronic, with no zero-point energy unless they say so. The slab is W64, with its lowest 32 atoms held, in a cell of 1.14 nm² by 25 Å, with a dipole correction. Its k-mesh is 3×3 for structures and 3×3 for energies, which are extrapolated from a Gaussian smearing of 0.2 eV. Each energy had a search for lower electronic states. rev-vdW-DF2's also tested for a magnet, and the other methods have spin only where it found one. Wavenumbers are with the slab held still, so by the reduced mass the stretch of a bond to one of its atoms is too low, by up to about half where that atom is much the lighter. Reactants and products are each at their lowest found, and apart, from runs that aren't among those timed here. Atoms count as bonded within 1.22 times the sum of their covalent radii plus 0.1 Å, and hollows of different stacking aren't told apart.", "search": "The learned potential PET-MAD began 18 scans and 40 guesses with the bonds half made, and refined the lowest, which it also tried at 24 other places. Another learned potential climbed from 32 copies of the lowest tops. DFT tried 3 of the lowest paths, and a lower one may exist. Moves between sites and conformers are taken to be faster than the step. One calculator jumped between all these structures, which is the likely cause of any warning on its trajectory's energy.", "known_errors": ["Against 15 barriers of small molecules on Ru, Rh, Ir and NiAl, derived from measurements (three are those of functionals that match molecular beams, one of them RPBE), the mean absolute error was 0.41 eV (46% of the mean size) in rev-vdW-DF2, 0.50 (55%) in r²SCAN+rVV10, 0.35 (39%) in optB88-vdW and 0.16 (18%) in RPBE. On average rev-vdW-DF2 put the 7 from the gas 0.56 eV (77%) too low, the 5 splittings on the surface 0.29 eV (31%) too low and the 3 recombinations 0.28 eV (22%) too high. In rev-vdW-DF2, 29 differences between them of over 0.2 eV (0.87 on average) were 58% off, and 86% had the right sign. So rev-vdW-DF2 missed our pass mark (0.2 eV and 25%, with differences under 50% off and 85% right in sign). RPBE met it. Trends between faces are barely tested. No measured case had a halogen, a precursor or a large ligand, or was on Mo or a silicide.", "A random 162 steps were searched again on PET-MAD alone, about three times as hard and from another seed. In rev-vdW-DF2 its top was over 0.1 eV lower (about 14% of a typical barrier) in 24, and that much higher in 11. Only 10 of the lower ones were converged saddles that lead to the products, and those were at most 0.5 eV lower.", "As a test of the program alone, VASP made r²SCAN+rVV10 single points on the same structures for 1099 steps of smaller fragments without spin. Its barriers differed from our DFT code's by a mean 0.004 eV (0.6% of their mean size), and by at most 0.03."], "outcome": "The top is a saddle that was converged on DFT's forces, with a negative curvature along its mode. DFT relaxations from its two sides gave the structures before and after it. Those could stop at 0.05 eV/Å, so either may be a shelf and no true minimum.", "top_above_the_reactants_eV": {"rev-vdW-DF2": 0.24, "r²SCAN+rVV10": 0.24, "optB88-vdW": 0.25, "RPBE": 0.25, "range": "0.01 eV, 4% of their mean size (0.01 eV without RPBE)"}, "reaction_energy_eV": {"rev-vdW-DF2": -0.72, "r²SCAN+rVV10": -0.89, "optB88-vdW": -0.69, "RPBE": -0.77, "range": "0.20 eV, 26% of their mean size (0.20 eV without RPBE)", "signs": "agree"}, "rates": {"about": "By transition-state theory, at kT/h over the highest in free energy of the top and the two sides, with no tunnelling, diffusion or count of equivalent paths. Where two fragments meet, a constant is per site, and is to be multiplied by both coverages. The adsorbate's atoms vibrate harmonically on a rigid slab, with imaginary modes and those under 50 cm⁻¹ raised to that, which understates the entropy of what is loosely bound.", "°C": [200, 300, 400], "forward": {"rev-vdW-DF2_zero_point_change_to_the_top_eV": -0.11, "rev-vdW-DF2_prefactor_over_the_top_at_300_°C_per_s": "8.1e+12", "log10_rate_constant_per_s": {"rev-vdW-DF2": [11.4, 11.8, 12.0], "r²SCAN+rVV10": [11.4, 11.8, 12.0], "optB88-vdW": [11.3, 11.6, 11.9], "RPBE": [11.2, 11.6, 11.9], "range": [0.2, 0.2, 0.1], "range_without_RPBE": [0.1, 0.2, 0.1]}}, "backward": {"rev-vdW-DF2_zero_point_change_to_the_top_eV": -0.02, "rev-vdW-DF2_prefactor_over_the_top_at_300_°C_per_s": "8.7e+12", "log10_rate_constant_per_s": {"rev-vdW-DF2": [3.0, 4.8, 6.0], "r²SCAN+rVV10": [1.1, 3.2, 4.7], "optB88-vdW": [3.2, 4.9, 6.2], "RPBE": [2.2, 4.2, 5.5], "range": [2.1, 1.7, 1.5], "range_without_RPBE": [2.1, 1.7, 1.5]}}}, "in_rev-vdW-DF2": {"apart": {"CH3C(CH)(CH3)NH2*": "C to 3 W; H to 1 W; N to 1 W", "CH3C(C)(CH3)NH2*": "C to 4 W; N to 1 W", "H*": "H to 3 W"}, "along_the_path": {"before": {"eV_against_the_top_on_the_structures_mesh": -0.25, "parting_C1–H2_Å": 1.18, "bonded": "C to 3 W; H to 1 W; N to 1 W"}, "top": {"eV_against_the_top_on_the_structures_mesh": 0.0, "parting_C1–H2_Å": 1.63, "bonded": "C to 3 W; H to 1 W; N to 1 W"}, "after": {"eV_against_the_top_on_the_structures_mesh": -0.96, "parting_C1–H2_Å": 3.75, "bonded": "C to 4 W; H to 3 W; N to 1 W"}}, "at_the_top": {"bonds_to_the_slab_Å": {"C1–W(s)": [2.14, 2.14, 2.25], "H2–W(s)": [1.78], "N12–W(s)": [2.28]}, "own_bonds_Å": {"C1–C3": 1.54, "C3–C4": 1.53, "C3–C8": 1.53, "C3–N12": 1.53}, "bader_charge_e": -0.97, "bader_charges_e": {"C1": -0.85, "C3": 0.32, "C4": 0.01, "C8": 0.01, "N12": -1.03}, "work_function_eV": {"clean": 5.02, "with_it": 4.1}, "d_band_centre_of_the_bonded_atoms_when_clean_eV": 0.0, "largest_move_of_a_slab_atom_Å": 0.17, "wavenumbers_cm-1": "822i 73 105 124 231 238 258 264 312 380 402 512 542 549 556 560 764 878 909 967 977 1015 1040 1136 1182 1253 1343 1364 1419 1428 1440 1444 1556 1758 2916 2918 2983 2986 3014 3018 3336 3411", "structure_Å": "C1 0.00 0.00 1.31; H2 1.25 -0.89 1.86; C3 -0.54 0.38 2.71; C4 0.47 1.20 3.52; H5 0.74 2.13 2.98; H6 1.39 0.62 3.67; H7 0.06 1.47 4.51; C8 -0.99 -0.84 3.51; H9 -1.37 -0.55 4.50; H10 -1.78 -1.40 2.97; H11 -0.14 -1.53 3.66; N12 -1.76 1.25 2.40; H13 -1.64 2.18 2.81; H14 -2.60 0.84 2.82; W(s) -1.23 -1.14 -0.02; W(s) 1.56 -1.10 0.12; W(s) 0.67 1.54 -0.02; W(s) -2.13 1.50 0.17"}}, "run_times": ["a search for a fragment's poses with the learned potential PET-MAD (78 atoms): 397 s on 16 vCPUs (AMD EPYC).", "a search for a step's saddles with the learned potential PET-MAD (78 atoms): 571 s on 16 vCPUs (AMD EPYC).", "rev-vdW-DF2 search for a saddle and its ends in our DFT code, with the learned potential PET-MAD choosing the steps (78 atoms): 1,515 s on 16 vCPUs (Intel Xeon).", "rev-vdW-DF2 relaxation of a slab in our DFT code (64 atoms): 78 s on 16 vCPUs (Intel Xeon).", "rev-vdW-DF2 single point on a slab in our DFT code, with a search for lower electronic states, 3 runs (64 to 78 atoms): 122 to 636 s each on 16 vCPUs (AMD EPYC, Intel Xeon).", "r²SCAN+rVV10 single point on a slab in our DFT code, with a search for lower electronic states, 2 runs (64 to 78 atoms): 151 to 161 s each on 16 vCPUs (AMD EPYC).", "optB88-vdW single point on a slab in our DFT code, with a search for lower electronic states, 2 runs (64 to 78 atoms): 45 to 117 s each on 16 vCPUs (AMD EPYC).", "RPBE single point on a slab in our DFT code, with a search for lower electronic states, 2 runs (64 to 78 atoms): 29 to 53 s each on 16 vCPUs (AMD EPYC).", "searches for saddles and their ends with a learned potential, and not DFT (78 atoms): 17 s on one shared H100.", "rev-vdW-DF2 force constants of an adsorbate by finite differences in our DFT code, 3 runs (78 atoms): 846 to 1,691 s each on 16 vCPUs (AMD EPYC, Intel Xeon)."]}